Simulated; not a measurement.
{"formula": "Ag2HgSeCl2", "space_group": "Cmc2_1", "property": "orbital make-up of the electronic states", "method": {"name": "r²SCAN+rVV10, with Löwdin's projections of the states", "program": "our DFT code", "known_error": "In our tests on 61 crystals, our DFT code and VASP agreed within 0.05 eV on a centre and 1 point on a share nine times in ten, but another choice of orbitals often changes a share by 10 to 60% of itself, and typically moves a centre by 0.1 eV, or by 0.3 for an early metal's d and 0.7 for a metal's p."}, "notes": ["Our DFT code projects the states on free atoms' orbitals, made orthogonal by Löwdin's method, and our own script averages over energy, so counts and shares are approximate.", "A shell's centre is the mean energy of the middle 80% of its filled states, over all its element's atoms, and its marks are the means around their 10% and 90% points. Its count includes its share of the bonds, so a formally empty shell has one too.", "Energies are from the valence-band top, and states are counted down to −12 eV, or −17 for Hg 5d, Se 4p and Cl 3p. A shell may have gaps between its marks, so its centre is a mean and needn't be a level. Weight in a distant band can pull a mark far out, and the centre too.", "The shares of the highest filled and the lowest empty state are means over any states that are degenerate with them. Those within 0.3 eV can differ, since a flatter band nearby can outweigh that state.", "These states are calculated without spin–orbit coupling, which would split Hg 5d and Se 4p.", "The remaining notes are on the crystal's structure and ground state.", "r²SCAN+rVV10 puts Cu's and Ag's filled d levels too high, so such a compound's gap is typically 1 to 2 eV too narrow, and can close."], "caution": "Some of these results are doubtful; see the notes after them.", "structure": {"cell": {"a": 14.876, "b": 6.033, "c": 6.386}, "sites": [["Ag", "8b", 0.1678, 0.1138, 0], ["Hg", "4a", 0, 0.4872, 0.3944], ["Se", "4a", 0, 0.1812, 0.1319], ["Cl", "8b", 0.1714, 0.306, 0.6265]], "relaxed_in": "r²SCAN+rVV10", "starting_structure": "a calculated one, made by putting other elements into a structure from the Materials Project or the Crystallography Open Database and relaxing it with the learned potential PET-OMat"}, "values": {"filled_shells": {"Ag 4d": {"electrons_per_atom": 9.9, "centre_eV": -2.46, "lower_mark_eV": -4.0, "upper_mark_eV": -1.0}, "Hg 5d": {"electrons_per_atom": 9.9, "centre_eV": -6.77, "lower_mark_eV": -7.5, "upper_mark_eV": -5.7}, "Se 4p": {"electrons_per_atom": 4.7, "centre_eV": -2.84, "lower_mark_eV": null, "upper_mark_eV": -0.6}, "Cl 3p": {"electrons_per_atom": 5.6, "centre_eV": -2.99, "lower_mark_eV": -4.5, "upper_mark_eV": -0.8}}, "shares_within_0.3_eV_of_the_valence_band_top_percent": {"Ag 4d": 39, "Cl 3p": 29, "Se 4p": 28, "Hg 5d": 1, "the rest": 3}, "shares_within_0.3_eV_of_the_conduction_band_bottom_percent": {"Se 4p": 25, "Hg 5d": 5, "Cl 3p": 4, "Ag 4d": 1, "the rest": 65}, "shares_of_the_highest_filled_state_percent": {"Ag 4d": 39, "Cl 3p": 33, "Se 4p": 25, "Hg 5d": 1, "the rest": 3}, "shares_of_the_lowest_empty_state_percent": {"Se 4p": 24, "Hg 5d": 6, "Cl 3p": 3, "Ag 4d": 1, "the rest": 67}}, "ground_state": {"method": "r²SCAN+rVV10", "program": "our DFT code", "energy_above_hull_meV_per_atom": 29, "magnetic_order": "none"}, "notes_on_the_results": {"notes": ["Part of Se 4p lies far down, among the s bands, which pull its lower mark down to −6.1 eV, so that isn't given as a value.", "The rest of the states lies in shells that aren't named, such as most elements' outer s, or in no orbital, as between the atoms. At the conduction-band bottom it is so large that the named shells are a poor description. Most metals' empty p shells aren't projected on, so their neighbours' counts and shares take in part of that weight.", "The remaining notes are on the crystal's structure and ground state.", "The crystal's relaxation moved far from the starting structure."]}, "run_times": {"this_property": ["Our DFT code, r²SCAN+rVV10 single point with density of states (12 atoms, 100 k-points, 900-point k-mesh for the density of states): 91 s on 16 vCPUs (Intel Xeon)."]}}